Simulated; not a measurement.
{"formula": "Sb3AsS6", "space_group": "Pmc2_1", "property": "a calculation that gave no result", "of": {"calculation": "a search for hops in a learned potential", "settings": {"ion": "S", "by": "interstitial"}}, "method": {"name": "a search for hops in a learned potential, for the crystal as relaxed in r²SCAN+rVV10", "program": "UPET 0.3.1, and the DFT code"}, "notes": ["The remaining notes are on the crystal's structure and ground state.", "Without spin–orbit coupling, a narrow gap in r²SCAN+rVV10 of a compound of Sb, Te, Hg or Tl can be too wide as well as too narrow."], "structure": {"cell": {"a": 3.766, "b": 11.061, "c": 11.528}, "sites": [["Sb", "2a", 0, 0.0827, 0], ["Sb", "2a", 0, 0.2861, 0.3198], ["Sb", "2b", 0.5, 0.2232, 0.6129], ["As", "2b", 0.5, 0.4296, 0.9162], ["S", "2a", 0, 0.0628, 0.6706], ["S", "2a", 0, 0.3148, 0.8452], ["S", "2a", 0, 0.3834, 0.512], ["S", "2b", 0.5, 0.1324, 0.4167], ["S", "2b", 0.5, 0.1965, 0.0947], ["S", "2b", 0.5, 0.4495, 0.257]], "relaxed_in": "r²SCAN+rVV10", "starting_structure": "a calculated one from the Materials Project"}, "ground_state": {"method": "r²SCAN+rVV10", "program": "dft", "energy_above_hull_meV_per_atom": 20, "magnetic_order": "none"}, "notes_on_the_results": {"notes": ["No barrier is given for interstitial S, since the search in the learned potential failed to reach the saddle of a hop that may decide the barrier, and a second search, in PET-OMat, gave no sound path either. So DFT had no sound path to calculate. The search ran in the learned potential PET-MAD, in a supercell of 60 atoms that repeats every 11.1 Å, with the crystal's lattice held. The interstitial and its saddles were then relaxed again in a cell of 240 atoms (19.6 Å), whose energies are given. The potential has no notion of charge. In PET-MAD the perfect supercell is slightly unstable: relaxed from small random shifts, its atoms end up to 0.44 Å from their sites, and its energy falls by 0.7 meV per atom, or 0.04 eV in all. The hops are those of the distorted supercell, with one of each kind standing for the rest. The interstitial can rest in several forms. Form A is a pair of S atoms 1.99 Å apart that share one S2 site. Form B, which is 0.04 eV lower, is at (0.19, 0.48, 0.04), with 1 As at 2.29 Å and 1 S at 2.04 Å. Form C, which is 0.12 eV higher, is at (0.45, 0.01, 0.36), with 2 Sb at 2.63 to 2.86 Å and 1 S at 2.01 Å. Form D, which is as low, is a pair of S atoms 2.06 Å apart that share one S5 site. Energies are counted from the interstitial's lowest form. The interstitial's lowest hops are one from form A to form A, in which the interstitial only turns in place, 2 atoms moving by 1.45 and 1.45 Å, with its saddle at 0.21 eV; one from form B to form B, of 1.40 Å along a, at 0.43 eV in the smaller cell; one from form A to form A, in which 3 atoms move together, by 2.70, 1.05 and 1.05 Å, at 0.70 eV (1.01 in the smaller cell); one from form A to form A, in which 3 atoms move together, by 2.74, 1.05 and 1.01 Å, at 0.99 eV in the smaller cell. A saddle that is given only for the smaller cell couldn't be followed into the larger. Of 40 candidate hops, 5 were followed to a saddle, and 1 of those proved to be several hops in a row. As the potential relaxes them, without DFT, the hops that it followed to a saddle cross the crystal along a at 0.70 eV, which fails a check and may be far off. That figure doesn't count as a value. Halfway along, and roughly relaxed by the potential in the smaller cell, one hop whose saddle wasn't reached lies at 0.49 eV. The search broke down there, so that is no result. Its band had its highest image at 1.56 eV when given up, which is no result either. The search was then repeated with PET-OMat as the potential. As the potential relaxes them, without DFT, the hops that it followed to a saddle cross the crystal along a at 0.58 eV, which is at best an upper limit. That figure doesn't count as a value. Halfway along, and roughly relaxed by the potential in the smaller cell, 4 hops whose saddles weren't reached lie at 0.48 eV, 0.49 eV, 0.50 eV and 0.51 eV. The search broke down there, so that is no result. One of their bands had its highest image at 1.08 eV when given up, which is no result either. Every barrier, place, length and energy here, but the perfect crystal's, comes from structures that the learned potential relaxed and DFT didn't. Fixed settings of the search for hops, unless a run says otherwise: BFGS relaxes the defect's forms to 0.015 eV/Å or for 150 steps, whichever comes first. Each hop is first relaxed halfway along, in up to 5 of the roomiest ways past the atoms in between. Only hops that may bear on a barrier, and a few more, get a band, by one of those ways. Another way gets one only if its middle lies below that band's top, so a lower way can be missed. A band starts with 5 to 9 images between its ends, and has springs of 1 eV/Å² and the improved tangent. FIRE moves it to 0.3 eV/Å or for 25 steps, and then, with its top image climbing and looser limits for the others, to 0.04 eV/Å or for 80 steps. A band that passes a resting place is split there. A top image that hasn't settled is then moved on its own, by BFGS. A hop is given up if its ends relax to other places, if over 0.12 eV/Å is left on its top image, or if an atom jumps over 2.2 Å between images. In a larger cell BFGS relaxes each form and saddle to 0.01 eV/Å or for 110 steps, with a saddle kept from moving along its unstable mode, or along its band if none is found. It counts as lost there if its fastest atom's distance to one of its 4 nearest neighbours changes by over 0.3 Å. Any band still running 120 minutes into the search is stopped, and so is any relaxation at 180 minutes. Fixed settings of the denser bands in PET-MAD: up to 12 hops that still have no saddle, and may decide the easiest path or the barrier that was asked for, get such bands from two starts, and keep the lower. Those have 7 to 35 images between their ends, whatever number the run has set, and springs of 5 eV/Å². FIRE moves them whole for up to 250 steps, and only then do their top images climb, by BFGS. They are given up 220 minutes into the search, and in this potential the search's other two limits on time are 180 minutes longer than usual. Within one search, any second potential only recalculates the energies, with no atom moved, and its figures aren't given here."]}, "run_times": {"this_calculation": ["The learned potential PET-MAD, relaxations and nudged elastic bands for an interstitial's hops, then single points of the smaller cell in PET-OMat (61 atoms, at least 5 paths, minima and saddles relaxed again with 241 atoms): 3.9 h on 16 vCPUs (AMD EPYC).", "The learned potential PET-OMat, relaxations and nudged elastic bands for an interstitial's hops, then single points of the smaller cell in PET-MAD (61 atoms, at least 12 paths, minima and saddles relaxed again with 241 atoms): 3.4 h on 16 vCPUs (AMD EPYC).", "Together these used 117 vCPU-hours."]}}